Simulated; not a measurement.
{"formula": "Sc2HfRu2", "space_group": "Cmmm", "property": "orbital make-up of the electronic states", "method": {"name": "r²SCAN, with Löwdin's projections of the states", "program": "our DFT code", "known_error": "In our tests on 61 crystals, our DFT code and VASP agreed within 0.05 eV on a centre and 1 point on a share nine times in ten, but another choice of orbitals often changes a share by 10 to 60% of itself, and typically moves a centre by 0.1 eV, or by 0.3 for an early metal's d and 0.7 for a metal's p."}, "notes": ["Our DFT code projects the states on free atoms' orbitals, made orthogonal by Löwdin's method, and our own script averages over energy, so counts and shares are approximate.", "A shell's centre is the mean energy of the middle 80% of its filled states, over all its element's atoms, and its marks are the means around their 10% and 90% points. Its count includes its share of the bonds, so a formally empty shell has one too.", "Energies are from the Fermi level, and states are counted down to −12 eV, or −17 for Sc 3d and Hf 5d. A shell may have gaps between its marks, so its centre is a mean and needn't be a level. Weight in a distant band can pull a mark far out, and the centre too.", "Densities of states are of both spins, and are converged to about 5%, except beside narrow peaks and in dips. Those at the Fermi level are averaged over about 0.1 eV, so beside a steep edge they take in its tail.", "The rest of the states lies in shells that aren't named, such as most elements' outer s, or in no orbital, as between the atoms. Most metals' empty p shells aren't projected on, so their neighbours' counts and shares take in part of that weight.", "The d shell of Sc is wide enough to take in part of the neighbours' states, so its weight in the filled states and at the Fermi level can be too high.", "These states are calculated without spin–orbit coupling, which would split Hf 5d."], "structure": {"cell": {"a": 3.196, "b": 19.278, "c": 3.172}, "sites": [["Sc", "4i", 0, 0.166, 0], ["Hf", "2a", 0, 0, 0], ["Ru", "4j", 0, 0.415, 0.5]], "relaxed_in": "r²SCAN", "starting_structure": "a calculated one from the Alexandria database"}, "values": {"filled_shells": {"Sc 3d": {"electrons_per_atom": 1.8, "centre_eV": -1.75, "lower_mark_eV": -3.4, "upper_mark_eV": -0.4}, "Hf 5d": {"electrons_per_atom": 2.9, "centre_eV": -2.88, "lower_mark_eV": -4.3, "upper_mark_eV": -0.9}, "Ru 4d": {"electrons_per_atom": 7.5, "centre_eV": -2.43, "lower_mark_eV": -3.9, "upper_mark_eV": -1.2}}, "states_at_the_fermi_level_per_eV_per_atom": 0.4, "mean_states_per_eV_per_atom_in_ranges_from_the_fermi_level": {"−1.5 to 0 eV": 0.78, "−0.3 to 0 eV": 0.41, "0 to 0.3 eV": 0.42, "0 to 1.5 eV": 0.8}, "shares_at_the_fermi_level_percent": {"Sc 3d": 50, "Ru 4d": 17, "Hf 5d": 7, "the rest": 26}, "states_at_the_fermi_level_per_eV_per_atom_of_its_element": {"Sc 3d": 0.5, "Hf 5d": 0.15, "Ru 4d": 0.17}}, "ground_state": {"method": "r²SCAN", "program": "our DFT code", "energy_above_hull_meV_per_atom": 77, "magnetic_order": "none"}, "notes_on_the_results": {"notes": ["Within 1.5 eV of the Fermi level the density of states, per eV and atom and averaged over about 0.1 eV, is highest (1.63) at the lower end of that range. Within 1.5 eV of the Fermi level it is lowest (0.40) at −0.05 eV."]}, "run_times": {"this_property": ["Our DFT code, r²SCAN single point with density of states (5 atoms, 11×11×11 k-mesh, 21×21×21 k-mesh for the density of states): 30 s on 16 vCPUs (AMD EPYC)."]}}